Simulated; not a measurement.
{"formula": "BaSrZn4", "space_group": "Immm", "property": "pair of antisites", "of": {"defect": "Ba and Sr on each other's sites", "charge": 0}, "method": {"name": "r²SCAN supercell, relaxed in a fixed cell", "program": "dft", "known_error": "It wasn't checked against measurement; in our tests larger cells changed it by up to 0.52 eV, and may change it by more where the two atoms aren't neighbours or leave their sites."}, "notes": ["Two nearby atoms of unlike elements, from among Ba, Sr and Zn, were exchanged in a supercell of 48 atoms that repeats every 11.9 Å, and all atoms were relaxed in the fixed cell."], "values": {"energy_to_exchange_two_nearby_atoms_eV": -0.01}, "structure": {"cell": {"a": 4.556, "b": 7.831, "c": 8.962}, "sites": [["Ba", "2a", 0, 0, 0], ["Sr", "2c", 0.5, 0.5, 0], ["Zn", "8l", 0, 0.334, 0.2449]], "relaxed_in": "r²SCAN", "starting_structure": "a calculated one from the Alexandria database"}, "ground_state": {"method": "r²SCAN", "program": "dft", "energy_above_hull_meV_per_atom": 18, "magnetic_order": "none"}, "notes_on_the_results": {"notes": ["The cheapest pair that stays exchanged is Ba–Sr (4.48 Å), whose exchange takes −0.01 eV. Since that is below zero, the crystal is lower with some atoms exchanged than in this order.", "The mean distance to the atoms that were nearest to each site goes from 3.46 to 3.39 Å with Sr on Ba's site (12 Zn) and from 3.44 to 3.51 Å with Ba on Sr's site (12 Zn).", "A learned potential (PET-OMat) gave DFT its first guesses, and found no other low minimum by pushing the atoms around this pair, leaving aside any in which it goes back. Also relaxed: Ba–Sr (4.53 Å), 0.03 eV higher; Ba–Zn (5.69 Å), 1.77 eV higher; Sr–Zn (5.73 Å), 2.14 eV higher; Ba–Zn (5.66 Å), 2.24 eV higher; Sr–Zn (5.69 Å), 2.49 eV higher. Part of that comparison is only on the relaxation's coarser k-points. Ba–Zn (3.48 Å), Sr–Zn (3.42 Å), Sr–Zn (3.47 Å) and Ba–Zn (3.41 Å) don't count, since on relaxing one of the two atoms goes back to its own site."]}, "run_times": {"this_property": ["The learned potential PET-OMat, relaxations of a supercell with an antisite pair, 2 runs (48 atoms): 29 s (6 defect positions) and 47 s (4 defect positions) on 16 vCPUs (Intel Xeon).", "r²SCAN relaxation in a fixed cell, 13 runs (48 atoms, 16 k-points): from 28 s (4 steps) to 2.6 min (16 steps) on 16 vCPUs (AMD EPYC), summing to 18 min.", "r²SCAN single point, 4 runs: from 28 s (6 atoms, 1,000 k-points) to 3.4 min (48 atoms, 5×5×5 k-mesh) on 16 vCPUs (AMD EPYC), summing to 7.5 min.", "r²SCAN single point (6 atoms, 128 k-points): 18 s on 4 vCPUs (AMD EPYC).", "Together these used 7.1 vCPU-hours.", "Its runs, timed or not, include those on the perfect crystal."]}}